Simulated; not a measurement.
{"step": "CH3CH* → CH3C* + H*", "face": "Mo₅Si₃(110)", "about": "Part of a network of reactions for the thermal atomic layer deposition of Mo5Si3 on itself. The slab was cut from the crystal at rev-vdW-DF2's lattice (a = 9.661, c = 4.905 Å), and is 6.8 Å thick, with its lowest 39% of atoms held and Si outermost. In rev-vdW-DF2 it had the lowest surface energy of 18 endings of 3 low-index faces that aren't polar, each in its smallest cell, at chemical potentials midway between those of the film's equilibria with its two neighbouring solids. In rev-vdW-DF2's tests of this slab with Cl, CO and an adatom, a finer k-mesh than the energies' moved an energy of adsorption by up to 0.01 eV (0.7%), a wider cell (where the site was the same) by 0.010 eV (0.5%), and more held layers by 0.11 eV (5.8%), where the percentages are of those energies' mean size.", "method": "Plane-wave PAW DFT in our DFT code. rev-vdW-DF2 made the structures and vibrations, from starts that learned potentials proposed, and r²SCAN+rVV10, optB88-vdW and RPBE are single points on those structures. optB88-vdW is close kin to rev-vdW-DF2, so their agreement shows little, and RPBE has no dispersion, so it binds large fragments too weakly. A star marks what is adsorbed. Each fragment is alone in its cell on a clean face, where a film that grows is crowded and rough. Energies are electronic, with no zero-point energy unless they say so. The slab is Mo30Si24, with its lowest 21 atoms held, in a cell of 1.01 nm² by 22.5 Å, with a dipole correction. Its k-mesh is 2×2 shifted for structures and 3×3 for energies, which are extrapolated from a Gaussian smearing of 0.2 eV. Each energy had a search for lower electronic states. rev-vdW-DF2's also tested for a magnet, and the other methods have spin only where it found one. Wavenumbers are with the slab held still, so by the reduced mass the stretch of a bond to one of its atoms is too low, by up to about half where that atom is much the lighter. Reactants and products are each at their lowest found, and apart, from runs that aren't among those timed here. Atoms count as bonded within 1.22 times the sum of their covalent radii plus 0.1 Å, and hollows of different stacking aren't told apart.", "search": "The learned potential PET-MAD began 18 scans and 40 guesses with the bonds half made, and refined the lowest, which it also tried at 24 other places. Another learned potential climbed from 32 copies of the lowest tops. DFT tried 3 of the lowest paths, and a lower one may exist. Moves between sites and conformers are taken to be faster than the step. One calculator jumped between all these structures, which is the likely cause of any warning on its trajectory's energy.", "known_errors": ["Against 15 barriers of small molecules on Ru, Rh, Ir and NiAl, derived from measurements (three are those of functionals that match molecular beams, one of them RPBE), the mean absolute error was 0.41 eV (46% of the mean size) in rev-vdW-DF2, 0.50 (55%) in r²SCAN+rVV10, 0.35 (39%) in optB88-vdW and 0.16 (18%) in RPBE. On average rev-vdW-DF2 put the 7 from the gas 0.56 eV (77%) too low, the 5 splittings on the surface 0.29 eV (31%) too low and the 3 recombinations 0.28 eV (22%) too high. In rev-vdW-DF2, 29 differences between them of over 0.2 eV (0.87 on average) were 58% off, and 86% had the right sign. So rev-vdW-DF2 missed our pass mark (0.2 eV and 25%, with differences under 50% off and 85% right in sign). RPBE met it. Trends between faces are barely tested. No measured case had a halogen, a precursor or a large ligand, or was on Mo or a silicide.", "A random 162 steps were searched again on PET-MAD alone, about three times as hard and from another seed. In rev-vdW-DF2 its top was over 0.1 eV lower (about 14% of a typical barrier) in 24, and that much higher in 11. Only 10 of the lower ones were converged saddles that lead to the products, and those were at most 0.5 eV lower.", "As a test of the program alone, VASP made r²SCAN+rVV10 single points on the same structures for 1099 steps of smaller fragments without spin. Its barriers differed from our DFT code's by a mean 0.004 eV (0.6% of their mean size), and by at most 0.03."], "outcome": "The top is a saddle that was converged on DFT's forces, with a negative curvature along its mode. DFT relaxations from its two sides gave the structures before and after it. Those could stop at 0.05 eV/Å, so either may be a shelf and no true minimum.", "top_above_the_reactants_eV": {"rev-vdW-DF2": 0.56, "r²SCAN+rVV10": 0.58, "optB88-vdW": 0.61, "RPBE": 0.62, "range": "0.06 eV, 10% of their mean size (0.05 eV without RPBE)"}, "reaction_energy_eV": {"rev-vdW-DF2": -0.35, "r²SCAN+rVV10": -0.34, "optB88-vdW": -0.31, "RPBE": -0.13, "range": "0.22 eV, 78% of their mean size (0.04 eV without RPBE)", "signs": "agree"}, "rates": {"about": "By transition-state theory, at kT/h over the highest in free energy of the top and the two sides, with no tunnelling, diffusion or count of equivalent paths. Where two fragments meet, a constant is per site, and is to be multiplied by both coverages. The adsorbate's atoms vibrate harmonically on a rigid slab, with imaginary modes and those under 50 cm⁻¹ raised to that, which understates the entropy of what is loosely bound.", "°C": [200, 300, 400], "forward": {"rev-vdW-DF2_zero_point_change_to_the_top_eV": -0.14, "rev-vdW-DF2_prefactor_over_the_top_at_300_°C_per_s": "5.4e+12", "log10_rate_constant_per_s": {"rev-vdW-DF2": [8.2, 9.1, 9.7], "r²SCAN+rVV10": [8.0, 8.9, 9.5], "optB88-vdW": [7.6, 8.6, 9.2], "RPBE": [7.6, 8.5, 9.2], "range": [0.6, 0.6, 0.5], "range_without_RPBE": [0.6, 0.5, 0.5]}}, "backward": {"rev-vdW-DF2_zero_point_change_to_the_top_eV": -0.01, "rev-vdW-DF2_prefactor_over_the_top_at_300_°C_per_s": "6.6e+12", "log10_rate_constant_per_s": {"rev-vdW-DF2": [3.2, 4.9, 6.1], "r²SCAN+rVV10": [3.0, 4.8, 6.0], "optB88-vdW": [3.0, 4.7, 6.0], "RPBE": [4.9, 6.3, 7.3], "range": [1.9, 1.6, 1.3], "range_without_RPBE": [0.2, 0.2, 0.1]}}}, "in_rev-vdW-DF2": {"apart": {"CH3CH*": "C to 2 Si", "CH3C*": "C to 2 Mo and 1 Si", "H*": "H to 2 Mo"}, "along_the_path": {"before": {"eV_against_the_top_on_the_structures_mesh": -0.54, "parting_C1–H2_Å": 1.1, "bonded": "C to 2 Si"}, "top": {"eV_against_the_top_on_the_structures_mesh": 0.0, "parting_C1–H2_Å": 1.58, "bonded": "C to 1 Mo and 2 Si; H to 1 Mo"}, "after": {"eV_against_the_top_on_the_structures_mesh": -0.79, "parting_C1–H2_Å": 2.69, "bonded": "C to 1 Mo and 2 Si; H to 2 Mo"}}, "at_the_top": {"bonds_to_the_slab_Å": {"C1–Si(s)": [1.89, 1.89], "C1–Mo(s)": [2.36], "H2–Mo(s)": [1.76]}, "own_bonds_Å": {"C1–C3": 1.51, "C3–H4": 1.1, "C3–H5": 1.1, "C3–H6": 1.1}, "bader_charge_e": -1.52, "bader_charges_e": {"C1": -1.49, "H2": -0.13, "C3": 0.06, "H4": 0.01, "H5": 0.01, "H6": 0.01}, "work_function_eV": {"clean": 4.92, "with_it": 4.49}, "d_band_centre_of_the_bonded_atoms_when_clean_eV": -0.32, "largest_move_of_a_slab_atom_Å": 0.08, "wavenumbers_cm-1": "857i 146 164 222 325 466 487 591 1017 1022 1095 1357 1430 1432 1805 2925 2984 3000", "structure_Å": "C1 0.00 0.00 1.06; H2 1.06 1.14 0.76; C3 0.19 0.20 2.55; H4 1.23 0.02 2.84; H5 -0.46 -0.49 3.11; H6 -0.07 1.23 2.84; Mo(s) 0.83 0.89 -0.96; Si(s) 0.28 -1.55 0.01; Si(s) -1.56 0.17 0.01"}}, "run_times": ["a search for a fragment's poses with the learned potential PET-MAD (60 atoms): 89 s on 16 vCPUs (AMD EPYC).", "a search for a step's saddles with the learned potential PET-MAD (60 atoms): 370 s on 16 vCPUs (AMD EPYC).", "rev-vdW-DF2 search for a saddle and its ends in our DFT code, with the learned potential PET-MAD choosing the steps (60 atoms): 797 s on 16 vCPUs (Intel Xeon).", "rev-vdW-DF2 relaxation of a slab in our DFT code (54 atoms): 20 s on 16 vCPUs (AMD EPYC).", "rev-vdW-DF2 single point on a slab in our DFT code, with a search for lower electronic states, 3 runs (54 to 60 atoms): 14 to 327 s each on 16 vCPUs (AMD EPYC, Intel Xeon).", "r²SCAN+rVV10 single point on a slab in our DFT code, with a search for lower electronic states, 2 runs (54 to 60 atoms): 105 to 109 s each on 16 vCPUs (Intel Xeon).", "optB88-vdW single point on a slab in our DFT code, with a search for lower electronic states, 2 runs (54 to 60 atoms): 19 to 96 s each on 16 vCPUs (AMD EPYC, Intel Xeon).", "RPBE single point on a slab in our DFT code, with a search for lower electronic states, 2 runs (54 to 60 atoms): 16 to 23 s each on 16 vCPUs (AMD EPYC).", "searches for saddles and their ends with a learned potential, and not DFT (60 atoms): 21 s on one shared H100.", "rev-vdW-DF2 force constants of an adsorbate by finite differences in our DFT code (60 atoms): 446 s on 16 vCPUs (Intel Xeon)."]}